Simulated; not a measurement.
{"formula": "Cs2NaCrH6", "space_group": "P-3m1", "property": "relaxed structure and formation energy", "method": {"name": "r²SCAN", "program": "dft", "known_error": "On compounds other than oxides and halides in our tests, it missed measured formation enthalpies by 0.06 eV per atom and volumes by 1.6% on average. Its competing phases and elements may have used any of our builds. Put on one zero, their energies agreed within 0.13 meV per atom in nine of ten, but about one magnetic run in fifty ended in another state."}, "notes": ["A learned potential took the relaxation's first steps, and DFT finished it. No distortion of lower symmetry was looked for, except any that an order of spins or orbitals brings, so the crystal may be unstable against one.", "The hull is built from a list of measured and predicted phases of these elements, in the same method. Most of those were relaxed by a learned potential and then loosely by DFT, which in a few left the potential's cell as it was.", "In our tests the cohesive energies of 22 transition metals missed by 0.4 eV per atom on average, and a compound carries its elements' errors in proportion.", "The formation energy leaves out zero-point energy, which matters with so much hydrogen.", "The formation energy is relative to bcc Cs, bcc Na, antiferromagnetic bcc Cr and H₂ molecules.", "Our list of phases has no other structure of this formula, so none was compared.", "Its gap is called direct or indirect in the zone of the magnetic cell, which is twice as large as the crystal's primitive cell and folds its bands.", "r²SCAN can choose the wrong magnetic order, or give one to a crystal that really has none."], "caution": "Some of these results are doubtful; see the notes after them.", "values": {"formation_energy_eV_per_atom": -0.29, "energy_above_hull_meV_per_atom": 0, "cohesive_energy_eV_per_atom": 2.28, "band_gap_eV": 3.26, "gap_is_direct": false, "least_direct_gap_eV": 3.3, "density_g_per_cm3": 2.94, "volume_Å3_per_atom": 19.61, "magnetic_order": "antiferromagnetic", "kind_of_order_is_decided_in_this_method": true, "net_moment_μB_per_formula_unit": 0.0, "dimensions_of_bonding": 3, "is_polar": false, "nearest_neighbours_Å": {"Cr–H": 1.76, "Na–H": 2.28, "Cs–H": 3.14}, "neighbours": {"Cs": "9 H (3 at 3.14 and 6 at 3.21 Å)", "Na": "6 H at 2.28 Å", "Cr": "6 H at 1.76 Å [CrH₆ octahedron]", "H": "1 Cr at 1.76 Å, 1 Na at 2.28 Å and 3 Cs (1 at 3.14 and 2 at 3.21 Å)"}, "shortest_distances_of_other_pairs_Å": {"Na–Cr": 2.81, "Cs–Cr": 3.85}, "lowest_mixture_of_other_formulas": [{"formula": "Cs3CrH6", "space_group": "Fm-3m", "share_of_atoms": 0.667, "formation_energy_eV_per_atom": -0.284, "structure_is_from": "Alexandria"}, {"formula": "Na3CrH6", "space_group": "Pnma", "share_of_atoms": 0.333, "formation_energy_eV_per_atom": -0.263, "structure_is_by_analogy": true}], "energy_above_that_mixture_meV_per_atom": -13}, "structure": {"cell": {"a": 6.353, "c": 5.611}, "sites": [["Cs", "2d", "1/3", "2/3", 0.2923], ["Na", "1a", 0, 0, 0], ["Cr", "1b", 0, 0, 0.5], ["H", "6i", 0.1294, 0.8706, 0.6837]], "relaxed_in": "r²SCAN", "before_relaxation": {"source": "a calculated one from the Alexandria database", "space_group": "P-3m1", "cell": {"a": 6.316, "c": 5.621}, "sites": [["Cs", "2d", "1/3", "2/3", 0.2912], ["Na", "1a", 0, 0, 0], ["Cr", "1b", 0, 0, 0.5], ["H", "6i", 0.1304, 0.8696, 0.6828]]}}, "notes_on_the_results": {"notes": ["The lowest orders that were compared lie within 1 meV per magnetic atom of each other, so in this method the crystal would order only below about 10 K, if at all, unless other pairs of spins couple more strongly.", "Through its 6 H, Na shares faces with 2 Cr. Through its 6 H, Cr shares faces with 2 Na. That count leaves out Cs.", "The relaxed crystal is itself among the listed phases, one from Alexandria.", "Without a U, the gap in r²SCAN of a compound with moments on an open d shell can be several times too narrow."]}, "run_times": {"relaxation_and_ground_state": ["The learned potential PET-OMat, first guess at the structure, which DFT may not use (10 atoms): 9 s on 4 vCPUs (AMD EPYC).", "r²SCAN single point, 8 runs: from 8 s (10 atoms, 4×4×4 k-mesh, spin-polarised) to 38 s (10 atoms, 243 k-points, spin-polarised) on 4 vCPUs (Intel Xeon), summing to 2.4 min.", "r²SCAN single point (20 atoms, 144 k-points, spin-polarised): 22 s on 16 vCPUs (Intel Xeon).", "r²SCAN relaxation (10 atoms, 4×4×4 k-mesh, spin-polarised, 5 steps): 25 s on 4 vCPUs (Intel Xeon).", "r²SCAN single point with band energies, 2 runs (20 atoms, 144 k-points, spin-polarised): 14 s (bands at 29 k-points) and 34 s (bands at 65 k-points) on 16 vCPUs.", "Together these used 30 vCPU-minutes."]}}